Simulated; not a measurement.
{"formula": "TiV2O6", "space_group": "Cm", "property": "lattice thermal conductivity", "of": {"temperature_K": 300}, "method": {"name": "the phonons' Boltzmann equation with three-phonon, four-phonon and isotope scattering but none by spins, and wave-like tunnelling between branches, on forces from r²SCAN+U", "program": "The DFT code, phono3py 4.13 and FourPhonon 1.3, with our own scripts for the force constants", "known_error": "In our test of r²SCAN near 300 K on 44 crystals that are bonded in three dimensions, it lay typically 13% above single crystals' measured values and 50% above polycrystals', and one in ten was off by a factor of 2. None of those was a metal or a magnet, or held hydrogen."}, "notes": ["The crystal is taken as perfectly ordered, and any mixing of its elements on one kind of site, as in a solid solution, would usually lower the conductivity, and greatly if their masses differ widely.", "The conductivity is a mean over directions, for the perfect lattice as it is at 0 K, whether or not that survives to this temperature.", "The force constants were fitted to the forces in 76 randomly displaced supercells, with Born charges found by perturbation theory with PBEsol+U, on the crystal as relaxed in that, with a U of 2.4 eV on V.", "The strongest bonds set the cubic forces' share, which says little of a loosely held atom.", "The carriers' medians are weighted by the heat that each mode carries, and that of the free path needn't be the product of the other two. These medians follow whichever modes still carry the heat, so more scattering can raise them.", "Branches are counted from the lowest at each wavevector.", "The phonons' mesh has 1,170 wavevectors, and a listed mode's share of the heat is that of all its equivalent wavevectors together. The modes nearest Γ also stand for the longer waves that the mesh misses, so their shares, and those of the lowest frequencies, depend on the mesh.", "Tunnelling between branches is in the conductivity, and is left out of the shares of the heat and of the medians.", "An element's sites are numbered in the order in which the structure lists them.", "The heat capacity and the diffusivity too are the vibrations' alone.", "Wavevectors q are in the reciprocal axes of the conventional cell.", "The remaining notes are on the crystal's structure and ground state.", "r²SCAN+U can choose the wrong magnetic order, or give one to a crystal that really has none.", "A U can give moments to a compound with one d electron that really has none, as it does the metal SrVO₃, and VO₂, whose ions really pair."], "values": {"conductivity_W_per_m_K": 8.9, "conductivity_by_axis_W_per_m_K": {"a": 6.6, "b": 11, "c": 9.3}, "principal_conductivities_W_per_m_K": [6.2, 9.3, 11], "isotopically_pure_conductivity_W_per_m_K": 8.9, "conductivity_in_100_nm_grains_W_per_m_K": 5.2, "conductivity_by_axis_within_one_100_nm_grain_W_per_m_K": {"a": 3.7, "b": 6.7, "c": 5.4}, "frequency_below_which_heat_is_carried_in_100_nm_grains_cm-1": {"50%": 101, "90%": 298}, "percent_of_heat_by_the_lowest_three_branches_in_100_nm_grains": 71, "lattice_thermal_diffusivity_mm2_per_s": 3.2, "isochoric_heat_capacity_MJ_per_m3_K": 2.75, "heat_carriers": {"median_free_path_nm": 58, "median_speed_km_per_s": 3.9, "median_lifetime_ps": 11, "percent_of_heat_capacity_that_carries_half_the_heat": 0.42}, "frequency_below_which_heat_is_carried_cm-1": {"50%": 71, "90%": 219}, "percent_of_heat_by_frequency_cm-1": {"0 to 50": 35, "50 to 100": 34, "100 to 150": 13, "150 to 200": 6, "200 to 250": 3, "250 to 300": 3, "300 to 350": 2, "over 350": 4}, "percent_of_heat_by_branch": {"1": 39, "2": 27, "3": 18, "4": 4, "5": 3, "6": 1, "7 to 27": 9}, "modes_that_carry_the_most_heat": [{"branch": 2, "at": "q = (0, 1/13, 0)", "equivalent_wavevectors": 2, "frequency_cm-1": 31, "speed_km_per_s": 4.5, "lifetime_ps": 180, "percent_of_heat": 5.8}, {"branch": 1, "at": "q = (0, 0, 1/9)", "equivalent_wavevectors": 2, "frequency_cm-1": 29, "speed_km_per_s": 4.3, "lifetime_ps": 200, "percent_of_heat": 5.5}, {"branch": 1, "at": "q = (0, 1/13, 0)", "equivalent_wavevectors": 2, "frequency_cm-1": 23, "speed_km_per_s": 3.6, "lifetime_ps": 230, "percent_of_heat": 4.6}, {"branch": 1, "at": "q = (1/5, 0, 0)", "equivalent_wavevectors": 2, "frequency_cm-1": 24, "speed_km_per_s": 3.2, "lifetime_ps": 170, "percent_of_heat": 2.8}, {"branch": 1, "at": "q = (1/5, 1/13, −1/9)", "equivalent_wavevectors": 4, "frequency_cm-1": 42, "speed_km_per_s": 3.9, "lifetime_ps": 62, "percent_of_heat": 2.5}, {"branch": 1, "at": "q = (1/5, 0, −1/9)", "equivalent_wavevectors": 2, "frequency_cm-1": 32, "speed_km_per_s": 3.8, "lifetime_ps": 89, "percent_of_heat": 2.1}, {"branch": 3, "at": "q = (0, 1/13, 1/9)", "equivalent_wavevectors": 4, "frequency_cm-1": 81, "speed_km_per_s": 8.4, "lifetime_ps": 11, "percent_of_heat": 2.0}, {"branch": 2, "at": "q = (1/5, 0, −1/9)", "equivalent_wavevectors": 2, "frequency_cm-1": 35, "speed_km_per_s": 4.1, "lifetime_ps": 68, "percent_of_heat": 1.9}], "heat_capacity_weighted_anharmonic_linewidth_percent_of_frequency": 2.4, "cubic_forces_at_classical_thermal_displacements_percent_of_harmonic": 15, "four_phonon_percent_of_heat_carrying_phonons_scattering": 6, "tunnelling_percent_of_conductivity": 5}, "structure": {"cell": {"a": 9.202, "b": 3.829, "c": 5.902, "beta": 108.9}, "sites": [["Ti", "2a", 0, 0, 0], ["V", "2a", 0.077, 0, 0.5767], ["V", "2a", 0.726, 0, 0.3418], ["O", "2a", 0.176, 0, 0.8713], ["O", "2a", 0.1883, 0, 0.3442], ["O", "2a", 0.5487, 0, 0.0601], ["O", "2a", 0.59, 0, 0.5251], ["O", "2a", 0.8877, 0, 0.2372], ["O", "2a", 0.8936, 0, 0.6829]], "relaxed_in": "r²SCAN+U (U = 1.4 eV on Ti and 1 eV on V)", "starting_structure": "a calculated one from the Alexandria database"}, "ground_state": {"method": "r²SCAN+U", "program": "dft", "energy_above_hull_meV_per_atom": 91, "magnetic_order": "antiferromagnetic", "kind_of_order_is_decided_in_this_method": false}, "notes_on_the_results": {"notes": ["The direction of the lowest principal value lies 1° from the normal to b and c.", "The forces are those of the antiferromagnetic state that was calculated, at 0 K. Its spins or orbitals then have less symmetry than the crystal, so the fit averages the force constants over their domains, and misses the harmonic forces by 0.6%. Heat that the spins carry is left out, and so is their scattering of phonons. That scattering would lower the lattice's part, above all where the spins are disordered. In our test at 300 K, MnF₂, MnO and MnTe, and NiO and Fe₂O₃ with a U, came out at 0.7 to 1.4 times their measured conductivities, but Cr₂O₃ at 3.4 times.", "The conductivity would be 6% higher without four-phonon scattering, and unchanged in the relaxation-time approximation.", "Our own correction for the longest sound waves, which phono3py's mesh samples poorly, gives 17% of the conductivity.", "The grains' walls are taken to scatter every phonon. The conductivity in grains includes 0.47 W/(m K) of tunnelling, which was calculated again with the walls' scattering added to the modes' widths. The values by axis within one grain include tunnelling.", "Tunnelling isn't calculated again for the mean values without four-phonon scattering and with one isotope of each element, but is held at 0.46 W/(m K).", "By the fitted force constants, the lowest optical mode at Γ is 151 cm⁻¹, moving the atoms mostly along b, with 65% of its kinetic energy on Ti and 25% on V (25% on V1); and the lowest mode of the waves that double the cell, at q = (1, 0, 1/2), is 90 cm⁻¹, with 38% of its kinetic energy on V (33% on V2), 35% on Ti and 27% on O. A mode can be low because its atoms are heavy, so these shares needn't show which atom is held most loosely.", "A separate calculation of its harmonic spectrum, by frozen waves, found no imaginary mode at its own wavevectors."]}, "run_times": {"this_property": ["Drawing of randomly displaced supercells: 2 s on 4 vCPUs (AMD EPYC).", "r²SCAN+U single point, 82 runs (spin-polarised): from 26 s (54 atoms, 12 k-points) to 5.8 min (72 atoms, 12 k-points) on 16 vCPUs, summing to 95 min.", "PBEsol+U single point, 4 runs (18 atoms, spin-polarised): from 11 s (36 k-points, light settings) to 21 s (48 k-points) on 4 vCPUs (AMD EPYC), summing to 65 s.", "PBEsol+U single point (18 atoms, 240 k-points, spin-polarised): 23 s on 16 vCPUs (AMD EPYC).", "PBEsol+U search for the lowest filling of the orbitals, 2 runs (18 atoms, 12 k-points, spin-polarised, light settings): 6 to 22 s each on 4 vCPUs (AMD EPYC).", "PBEsol+U relaxation (18 atoms, 48 k-points, spin-polarised, 7 steps): 17 s on 16 vCPUs (AMD EPYC).", "PBEsol+U single point with band energies, 3 runs (18 atoms, 240 k-points, spin-polarised): from 28 s (bands at 15 k-points) to 78 s (bands at 201 k-points) on 16 vCPUs (AMD EPYC), summing to 2.5 min.", "PBEsol+U DFPT permittivity and Born charges with their ground state (18 atoms, 140 k-points, 192-point k-mesh for the field's response in a reduced basis, spin-polarised): 6.1 min on 16 vCPUs (Intel Xeon).", "phono3py and FourPhonon, phonon Boltzmann transport with three-phonon scattering and randomly sampled four-phonon processes, after a fit of force constants to given forces (9 atoms, 1,170 three-phonon q-points): 7.0 min on 16 vCPUs (AMD EPYC).", "Together these used 30 vCPU-hours."]}}